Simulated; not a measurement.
{"formula": "Zn2SiO4", "space_group": "I-42d", "property": "point defect", "of": {"defect": "O vacancy"}, "method": {"name": "r²SCAN supercell at one k-point, searched from several starting structures in PBEsol, corrected for its size, and set against HSE06's band edges", "program": "VASP 6.6.1, with our DFT code for the band edges and the permittivity, and pydefect 0.10.1 for the correction", "known_error": "Seven anion vacancies' levels were 0.6 eV from measured ones on average; formation energies were 0.5 eV off for Schottky and Frenkel pairs, nearly all in halides, and a like calculation of neutral oxygen vacancies was 0.8 eV off."}, "notes": ["Charges from +2 to 0 were calculated, in a supercell of 56 atoms whose images lie 9.5 Å apart. There, at one mean-value k-point, away from Γ, VASP relaxed eight defect structures with PBEsol, and then, with r²SCAN, the best at each charge that the defect held. A relaxation stops, often at its first step in the second functional, once it is predicted to gain under 4 meV more in the first or 8 meV in the second, and that gain is counted. One that runs out of steps may have up to 50 meV left. The size correction (after Kumagai and Oba) uses a static permittivity of 8.8 to 9.0 by axis.", "The remaining notes are on the crystal's structure and ground state.", "The measured crystal that matches it was made under high pressure, and may be only metastable at normal pressure.", "A real form can lie above another if it is made at high pressure or temperature. DFT can also misrank two forms, as r²SCAN puts rutile above anatase, and hcp Co above bcc.", "The gap in r²SCAN is typically 20 to 30% too narrow, by our tests."], "caution": "Some of these results are doubtful; see the notes after them.", "values": {"host_band_gap_eV": 4.74, "stable_charges": [2, 0], "further_charges_may_be_stable": true, "transition_levels": [{"charges": "+2/0", "above_valence_band_eV": 2.81, "below_conduction_band_eV": 1.93}], "formation_energy_with_fermi_level_at_valence_band_top_eV": {"+2": -3.63, "+1": -0.28, "0": 1.99}, "formation_energy_with_fermi_level_in_mid_gap_eV": 1.11, "growth_for_these_energies": {"favours_the_defect": "most", "chemical_potentials_from_elements_at_0_K_eV": {"O": -3.33}, "in_equilibrium_with": ["elemental Zn", "solid SiO₂ from the Materials Project"]}, "opposite_growth": {"chemical_potentials_from_elements_at_0_K_eV": {"O": -1.1}, "in_equilibrium_with": ["O₂ gas at 1000 K and 1 bar"], "adds_to_formation_energy_eV": 2.23}}, "structure": {"cell": {"a": 7.013, "c": 6.441}, "sites": [["Zn", "8d", 0.3438, 0.25, 0.125], ["Si", "4a", 0, 0, 0], ["O", "16e", 0.0151, 0.693, 0.3921]], "relaxed_in": "r²SCAN", "starting_structure": "a measured one from the Crystallography Open Database"}, "ground_state": {"method": "r²SCAN", "program": "our DFT code", "energy_above_hull_meV_per_atom": 16, "magnetic_order": "none"}, "notes_on_the_results": {"notes": ["Aligned by the mean electrostatic potential, HSE06's valence-band top lies 0.94 eV below r²SCAN's, and its conduction-band bottom 0.39 eV above r²SCAN's, whose gap is 3.41 eV with the supercell's settings. Unless it is said below, a deep level stays put while those edges move, so its depth changes by that edge's shift.", "The level (+2/0) takes more than one electron at once (negative U), and there the charge +1 lies 0.53 eV higher.", "At a charge of +2, one Si atom nearby moves 1.0 Å away from the site, and then has 4 O at 1.61 to 1.82 Å. At a charge of 0, its nearest Si (at first 1.64 Å away) moves about 0.15 Å inwards, and its 2 nearest Zn (at first 1.96 Å away) move about 0.3 Å inwards.", "No run was made at a negative charge, since the search stops where PBEsol shows no level of the defect's own for more electrons, so such a state isn't ruled out.", "O₂ is taken as no richer than at 1000 K and 1 bar, and all else is at 0 K. With the Fermi level less than 1.81 eV above the valence-band top its energy is below zero, so it would form until it had pushed the Fermi level back.", "Only the nearest neighbours are listed, so longer bonds may be left out. HSE06 often makes so wide a gap too narrow, by a few tenths of an eV or, in the widest, by over 2 eV, so levels may lie further from one edge or both than is given, and one just inside the true gap may be missed. The edges' error also passes into the formation energies of charged states, and of those with a shallow or localised carrier.", "The remaining notes are on the crystal's structure and ground state.", "The crystal lies 16 meV per atom above another structure of this formula, a measured one (COD 9007627) in space group R-3."]}, "run_times": {"this_property": ["Our DFT code, r²SCAN single point (14 atoms, 4×4×4 k-mesh): 8 s on 4 vCPUs (AMD EPYC).", "Our DFT code, HSE06 single point with band energies (14 atoms, 32 k-points, bands at 1 k-point): 18 s on 16 vCPUs (AMD EPYC).", "Our DFT code, r²SCAN single point with band energies (14 atoms, 5×5×5 k-mesh, bands at 4 k-points): 11 s on 4 vCPUs (AMD EPYC).", "Our DFT code, r²SCAN DFPT Γ-point phonons, permittivity and Born charges with their ground state (14 atoms, 4×4×4 k-mesh, further k-points of its own for the field's response): 22 s on 16 vCPUs (AMD EPYC).", "pydefect, finite-size charge corrections, 6 runs: 1 to 3 s each on 4 vCPUs, summing to 13 s.", "Its runs, timed or not, include those on the perfect crystal, and any on an element, but not those behind its hull of competing phases."]}}